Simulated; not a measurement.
{"material": "amorphous Ga₇₁Mg₂₉ oxide", "nominal_atomic_percent": {"Ga": 30.15, "Mg": 12.31, "O": 57.54}, "how_its_cells_were_made": "The learned potential PET-MAD-S 1.6 cooled 6 melts of about 99 atoms (starting temperature 2800 to 3200 K) at 62 to 71 K/ps, with its pressure corrected to DFT's, to 45% of their starting temperature, and then to 300 K in a few ps. VASP, in r²SCAN+rVV10 without spin, then relaxed each glass's atoms and volume at 0 K. Springs kept the hot anions from pairing. So fast a quench leaves more disorder than a real glass has, and the composition may really crystallise or unmix.", "cell": "Number 4 of 6. One cell's values scatter about the glass's.", "atoms_in_the_cell": {"Ga": 30, "Mg": 12, "O": 57}, "structure": {"method": "A learned potential's quench, last relaxed in r²SCAN+rVV10 by our DFT code.", "cubic_cell_side_angstrom": 10.632, "positions_angstrom": {"Ga": [[0.1, 3.84, 5.46], [0.27, 10.48, 1.44], [7.26, 0.53, 6.56], [8.61, 10.15, 9.37], [4.8, 10.35, 3.06], [1.07, 3.29, 2.26], [8.45, 5.31, 7.9], [9.31, 7.35, 1.79], [4.68, 6.94, 2.1], [2.8, 1.26, 4.75], [4.14, 3.88, 3.25], [4.4, 10.43, 7.0], [6.04, 3.32, 0.85], [6.75, 8.96, 1.14], [5.73, 6.22, 5.07], [8.06, 2.51, 9.21], [2.81, 1.02, 1.17], [3.25, 4.95, 0.38], [1.38, 9.24, 8.28], [3.65, 7.32, 7.46], [0.35, 8.84, 3.77], [5.67, 0.49, 10.32], [3.49, 8.52, 4.68], [6.8, 1.9, 3.74], [3.74, 2.1, 9.0], [8.79, 4.18, 2.28], [2.22, 4.47, 8.04], [8.88, 6.46, 4.74], [1.43, 1.49, 7.18], [10.07, 7.43, 8.99]], "Mg": [[0.29, 1.51, 9.84], [6.6, 8.17, 8.34], [7.81, 9.2, 4.17], [1.88, 8.06, 0.79], [10.48, 4.68, 10.2], [9.75, 9.42, 6.6], [4.62, 3.08, 6.29], [1.04, 6.82, 5.98], [5.59, 5.11, 8.38], [7.57, 3.59, 6.09], [9.99, 1.36, 4.57], [7.29, 6.05, 0.07]], "O": [[6.92, 9.59, 10.0], [9.21, 6.77, 0.06], [0.96, 8.19, 9.74], [8.62, 10.59, 5.48], [0.69, 2.86, 3.95], [9.35, 2.75, 5.93], [4.9, 0.69, 8.66], [4.32, 8.51, 3.04], [4.39, 7.37, 5.74], [9.58, 8.23, 4.8], [3.44, 1.41, 6.74], [9.77, 0.08, 0.02], [8.76, 5.96, 2.92], [1.86, 4.69, 9.85], [2.02, 10.01, 0.89], [3.35, 0.88, 2.93], [10.45, 4.34, 1.5], [2.38, 6.06, 7.17], [8.39, 2.7, 3.32], [10.14, 5.64, 8.47], [1.18, 0.76, 5.48], [10.54, 10.54, 3.21], [6.52, 0.09, 3.6], [2.83, 3.92, 1.93], [8.75, 8.67, 8.3], [6.83, 1.93, 10.53], [5.68, 4.74, 6.13], [6.13, 9.72, 6.94], [5.61, 2.88, 2.63], [1.07, 1.74, 1.16], [3.56, 3.0, 4.68], [8.26, 5.42, 6.11], [7.59, 4.33, 0.9], [7.09, 7.35, 4.66], [1.98, 1.8, 8.98], [9.72, 2.98, 9.63], [4.84, 5.62, 3.42], [6.42, 2.0, 5.66], [6.16, 7.24, 1.1], [4.93, 7.02, 8.61], [5.03, 4.61, 10.61], [0.34, 8.12, 2.05], [8.05, 0.9, 8.25], [1.75, 8.13, 4.66], [4.0, 10.27, 5.03], [3.11, 9.14, 7.6], [4.15, 1.82, 0.22], [8.22, 8.83, 2.18], [0.01, 5.59, 4.99], [5.32, 10.16, 1.24], [4.02, 3.73, 8.14], [3.19, 6.66, 1.07], [0.31, 0.11, 8.0], [0.37, 8.08, 7.24], [7.31, 3.77, 8.12], [7.25, 6.31, 8.8], [1.28, 3.39, 6.89]]}}, "density": {"method": "The volume that VASP's r²SCAN+rVV10 gave after the learned potential's quench.", "known_error": "It was 4% from the measured density (root mean square) in 45 oxide glasses and dense films.", "g_per_cm3": 4.55}, "thermal_conductivity": {"method": "Calculated by the harmonic theory of Allen and Feldman, in r²SCAN+rVV10 without spin, by our plane-wave PAW DFT code. That relaxed the cell's atoms again at its volume, to 0.003 eV/Å, and found its force constants by perturbation theory, at 500 eV and Γ. They were interpolated to 4×4×4 wavevectors, with the long-ranged forces of the Born charges. A mode's diffusivity sums its couplings to the others by the heat flux, and we gave that sum's delta function a Gaussian's standard deviation of 1.1 meV, which is four spacings of the lower half of the modes. The modes have Bose–Einstein statistics, and the structure is frozen at every temperature. Anharmonicity, the long free paths of sound waves, any electrons' heat and a film's interfaces are left out.", "known_error": "It usually reads low, and it failed its check on films. For about 55 bulk oxide glasses at room temperature, it gave a median 0.8 of the measured value, and 0.65 to 1.1 for eight in ten. About a quarter of those were measured as diffusivities, which we multiplied by our own heat capacities. For 19 oxide and nitride films the median was 0.8 too, but that range was 0.5 to 1.6, and it predicted the changes between one laboratory's films no better than assuming none. In–Zn and In–Ga–Zn oxides read 0.45 to 0.75, and no oxide of Hf or Zr could be checked. Other temperatures are nearly unchecked, and the cold values can be much lower still, as Si₃N₄'s was at 100 K.", "at_300_k_w_per_m_k": 0.928, "along_x_y_and_z_at_300_k_w_per_m_k": [0.903, 0.958, 0.922], "by_temperature_w_per_m_k": {"100 K": 0.503, "150 K": 0.682, "200 K": 0.797, "250 K": 0.874, "300 K": 0.928, "400 K": 0.993, "500 K": 1.03, "600 K": 1.05}}, "dielectric_response": {"method": "Perturbation theory in r²SCAN+rVV10 by our DFT code, on a shifted 2×2×2 mesh, with the ions' part from the harmonic modes at Γ. One soft mode can dominate that part in a cell.", "known_error": "These weren't themselves checked against measurements. In 356 oxide cells both constants were a median 2% above those of a method in VASP, whose static constant erred by about 25% against measured oxides. That one was 1.6 to 1.8 times too high for five of nine films with much La or Zr, and only 0.4 to 0.6 of the four highest measured constants, those of Nb₂O₅, SrTa₂O₆, LaLuO₃ and a bismuth borate.", "electronic_dielectric_constant": 3.29, "static_dielectric_constant": 11.6, "mean_born_charges_e": {"Ga": 2.8, "Mg": 2.06, "O": -1.91}}, "run_times": ["r²SCAN+rVV10 relaxation, perturbation theory with a field and Allen–Feldman sums in our DFT code (99 atoms): 519 s on 16 vCPUs (AMD EPYC)."]}